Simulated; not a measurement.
{"formula": "W2MoTe4S2", "space_group": "P3m1", "property": "orbital make-up of the electronic states", "method": {"name": "r²SCAN+rVV10, with Löwdin's projections of the states", "program": "our DFT code", "known_error": "In our tests on 61 crystals, our DFT code and VASP agreed within 0.05 eV on a centre and 1 point on a share nine times in ten, but another choice of orbitals often changes a share by 10 to 60% of itself, and typically moves a centre by 0.1 eV, or by 0.3 for an early metal's d and 0.7 for a metal's p."}, "notes": ["Our DFT code projects the states on free atoms' orbitals, made orthogonal by Löwdin's method, and our own script averages over energy, so counts and shares are approximate.", "A shell's centre is the mean energy of the middle 80% of its filled states, over all its element's atoms, and its marks are the means around their 10% and 90% points. Its count includes its share of the bonds, so a formally empty shell has one too.", "Energies are from the Fermi level, and states are counted down to −17 eV. A shell may have gaps between its marks, so its centre is a mean and needn't be a level. Weight in a distant band can pull a mark far out, and the centre too.", "Densities of states are of both spins, and are converged to about 5%, except beside narrow peaks and in dips. Those at the Fermi level are averaged over about 0.1 eV, so beside a steep edge they take in its tail.", "The rest of the states lies in shells that aren't named, such as most elements' outer s, or in no orbital, as between the atoms. Most metals' empty p shells aren't projected on, so their neighbours' counts and shares take in part of that weight.", "These states are calculated without spin–orbit coupling, which would split Te 5p and W 5d."], "caution": "The crystal's structure or ground state is in some doubt; see the notes after the results.", "structure": {"cell": {"a": 3.398, "c": 21.183}, "sites": [["W", "1a", 0, 0, 0], ["W", "1b", "1/3", "2/3", 0.3138], ["Mo", "1a", 0, 0, 0.6559], ["Te", "1a", 0, 0, 0.2261], ["Te", "1a", 0, 0, 0.4015], ["Te", "1b", "1/3", "2/3", 0.5685], ["Te", "1b", "1/3", "2/3", 0.7433], ["S", "1b", "1/3", "2/3", 0.0705], ["S", "1b", "1/3", "2/3", 0.9296]], "relaxed_in": "r²SCAN+rVV10", "starting_structure": "a calculated one from the Alexandria database"}, "values": {"filled_shells": {"W 5d": {"electrons_per_atom": 5.0, "centre_eV": -3.22, "lower_mark_eV": -8.0, "upper_mark_eV": -0.8}, "Mo 4d": {"electrons_per_atom": 5.5, "centre_eV": -2.32, "lower_mark_eV": -6.4, "upper_mark_eV": -0.5}, "Te 5s": {"electrons_per_atom": 1.8, "centre_eV": -11.36, "lower_mark_eV": -12.9, "upper_mark_eV": -6.2}, "Te 5p": {"electrons_per_atom": 4.1, "centre_eV": -3.26, "lower_mark_eV": -5.9, "upper_mark_eV": -0.8}, "S 3p": {"electrons_per_atom": 4.4, "centre_eV": -4.51, "lower_mark_eV": -6.7, "upper_mark_eV": -2.3}}, "states_at_the_fermi_level_per_eV_per_atom": 0.056, "mean_states_per_eV_per_atom_in_ranges_from_the_fermi_level": {"−1.5 to 0 eV": 0.59, "−0.3 to 0 eV": 0.33, "0 to 0.3 eV": 0.033, "0 to 1.5 eV": 0.29}, "shares_at_the_fermi_level_percent": {"W 5d": 51, "Te 5p": 26, "Mo 4d": 17, "S 3p": 1, "the rest": 6}, "states_at_the_fermi_level_per_eV_per_atom_of_its_element": {"W 5d": 0.13, "Mo 4d": 0.085, "Te 5s": 0.0, "Te 5p": 0.032, "S 3p": 0.003}}, "ground_state": {"method": "r²SCAN+rVV10", "program": "our DFT code", "energy_above_hull_meV_per_atom": 102, "magnetic_order": "none"}, "notes_on_the_results": {"notes": ["Within 1.5 eV of the Fermi level the density of states, per eV and atom and averaged over about 0.1 eV, is highest (1.12) at the upper end of that range. Within 1.5 eV of the Fermi level it is lowest (0.032) at +0.10 eV.", "The remaining notes are on the crystal's structure and ground state.", "The ground state's bands, in r²SCAN+rVV10, touch or overlap only slightly, and that functional can close a real gap."]}, "run_times": {"this_property": ["Our DFT code, r²SCAN+rVV10 single point with density of states (9 atoms, 432 k-points, 1,936-point k-mesh for the density of states): 38 s on 16 vCPUs (AMD EPYC)."]}}